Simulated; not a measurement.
{"material": "amorphous SiO₂/largely crystalline HfO₂ with an oxide layer of 50% Ca and 50% Pr", "family": "dipole layers between amorphous silica and largely crystalline hafnia", "design": {"dopant": "Pr", "codopant": "Ca", "share": 50}, "added_cations_1e14_per_cm2": {"Ca": 3.63, "Pr": 3.63}, "method": "Learned potentials made this structure. NEP89 quenched the two films, and PET-MAD relaxed them, and then, with every mass set to 25 u, melted the middle of the stack at 5000 K, held it at 3200 K for 4.5 ps, cooled it to 1400 K in 9 ps and then to 100 K, and relaxed it. r²SCAN in our DFT code at 500 eV (PAW, Γ point, dipole correction) then relaxed it for up to 12 steps, towards 0.12 eV/Å. Atoms tagged 0 stayed where the potentials put them, and those tagged 2 moved as one body. The undoped stacks' and crystalline oxides' values were calculated beforehand in our DFT code, with the same PAW files. A threshold shift is the vacuum step of a blank, which is the same stack with a layer of HfO₂, less this stack's. The learned potential is poor for open 4f shells, so it melted La in place of Pr, and only the DFT relaxation tells the two apart. There Pr is trivalent, with its 4f electrons held in the core, so their levels are left out of the gap.", "check_against_measurements": "This method missed its check: for six elements, differences between mean shifts were 0.32 V off, where 0.25 was allowed and predicting no change gives 0.44. That supports a large change's direction, and not its size. The other quantities are unchecked. No measured shift was compared for Ca. No measured shift was compared for Pr.", "limits": "There is no silicon channel, gate metal or fixed charge, and the layer was put at the interface by hand. The potentials have no explicit long-range electrostatics. PET-MAD's energies favour large dipoles more than r²SCAN's do, so it probably exaggerates differences between layers. The slab's free faces can set its gap. The melt's height is fixed by an assumed volume for each oxide, which the added thickness mostly repeats.", "note": "This is one small glass. Its step scatters from glass to glass by 0.6 to 1.2 V, depending on the layer, so only the mean of many is a prediction. A state's shares are as our DFT code divides it among the atoms, and another division would give other shares.", "caution": "Some of these results are doubtful; see the notes after them.", "zero_of_the_shifts": "The blank only adds HfO₂ to HfO₂, which should shift nothing, yet its vacuum step lies 0.26 ± 0.05 V from that of the stack with no layer, for an unknown cause. So the zero of these shifts is unsure by about that much, and those from the blank were mostly more negative than the measured ones.", "threshold_shift_of_all_cells_V": {"mean": -0.807, "standard_error": 0.086, "cells": 125, "mean_from_the_stack_with_no_layer": -0.549}, "r2SCAN": {"vacuum_step_hafnia_less_silica_eV": -1.657, "slab_gap_eV": 4.039, "highest_filled_state_shares": {"O": 0.94, "Si": 0.0, "Hf": 0.02, "Pr": 0.0, "Ca": 0.03}, "lowest_empty_state_shares": {"O": 0.39, "Si": 0.0, "Hf": 0.61, "Pr": 0.0, "Ca": 0.0}, "threshold_shift_V": -0.342, "largest_force_left_eV_per_angstrom": 0.089, "dopants": {"Ca": {"effective_coordination_number": 5.14, "oxygen_bond_angstrom": 2.338, "share_of_its_oxygens_on_Si": 0.39, "share_of_its_oxygens_on_Hf": 0.61}, "Pr": {"effective_coordination_number": 4.84, "oxygen_bond_angstrom": 2.373, "share_of_its_oxygens_on_Si": 0.69, "share_of_its_oxygens_on_Hf": 0.31}}, "Si_O_Si_bridges": 42, "oxygens_on_one_Si": 12, "O_O_bonds": 0}, "HSE06_on_that_structure": {"vacuum_step_hafnia_less_silica_eV": -1.799, "slab_gap_eV": 5.048}, "structure_from_the_learned_potentials": {"cell_angstrom": [10.5, 10.5, 29.0], "elements": "O O O O Si O O Si O O O Si O O Si O O Si O O O O O O O O O O Si O Si O Si O O Si O Si O O O O Si O Si O O Si O O Si Si Si O O Si O O O O O Si Si O Si Si O Si Si Si O O O O O O O O O O O Hf Hf O Hf Hf O O O O O O O O O O O O O Hf O Hf O Hf O O O Hf O O O O Hf O O O O O Hf O Hf O Hf Hf Hf Hf Hf Hf Hf Hf O O O Hf Hf O O Hf O O O Hf O Hf Pr Ca O O Ca O Pr O O Ca O Ca O O O O Pr Pr", "tags": "101111010100111100110011010010011000100010010101010101110000000101001001112111112221212111222121222222121211122211112212112111112122122222221112111111111111111111", "positions_angstrom": [[0.976, 1.932, 9.894], [8.316, 8.392, 5.436], [3.457, 3.315, 11.483], [1.448, 10.358, 12.234], [0.903, 3.726, 14.71], [10.024, 2.876, 14.438], [6.318, 6.711, 5.258], [4.632, 3.58, 10.423], [1.421, 1.264, 5.512], [6.566, 0.427, 10.378], [6.534, 1.057, 5.936], [5.37, 5.598, 5.949], [4.18, 9.995, 10.304], [4.236, 4.904, 9.512], [9.099, 7.645, 10.844], [1.987, 5.877, 18.413], [9.181, 1.003, 5.578], [1.27, 0.757, 8.808], [7.948, 1.325, 13.753], [9.65, 2.109, 11.878], [0.269, 9.429, 5.712], [5.67, 9.144, 5.744], [8.363, 7.732, 12.257], [3.699, 7.474, 9.208], [2.613, 5.385, 7.552], [5.952, 3.94, 11.353], [7.86, 4.992, 8.114], [8.038, 2.604, 7.294], [5.332, 7.112, 13.009], [3.978, 0.631, 5.712], [2.709, 4.539, 6.168], [9.165, 6.204, 10.063], [3.987, 8.38, 10.542], [3.137, 3.019, 6.466], [5.168, 0.045, 8.01], [8.206, 8.943, 8.336], [1.331, 9.859, 9.618], [0.126, 0.5, 6.095], [1.202, 4.577, 5.576], [2.591, 0.856, 7.882], [2.126, 3.127, 13.828], [9.595, 8.329, 7.758], [6.825, 8.054, 6.019], [5.23, 7.838, 11.484], [2.78, 1.459, 6.381], [4.781, 2.168, 9.592], [8.992, 4.563, 5.774], [6.42, 4.261, 12.887], [10.44, 6.802, 5.784], [8.042, 3.915, 13.057], [10.389, 5.257, 6.257], [1.316, 9.227, 11.131], [3.793, 6.082, 8.393], [0.122, 8.132, 11.13], [9.305, 3.516, 9.676], [8.932, 2.507, 13.294], [3.939, 5.173, 5.28], [8.042, 10.459, 7.771], [7.034, 8.044, 7.648], [0.086, 0.824, 7.707], [4.993, 6.322, 7.35], [9.786, 8.22, 6.142], [7.77, 4.099, 6.764], [8.292, 8.766, 9.93], [9.235, 4.966, 8.983], [5.231, 0.58, 9.539], [6.305, 4.276, 6.106], [5.329, 0.082, 6.387], [10.432, 2.929, 10.687], [7.97, 1.132, 6.659], [10.423, 5.112, 7.891], [2.605, 8.199, 11.362], [1.811, 1.388, 17.766], [4.641, 5.147, 17.964], [5.673, 6.996, 23.688], [10.178, 7.017, 20.035], [4.484, 3.495, 20.137], [6.934, 3.247, 19.445], [4.866, 8.794, 18.096], [4.815, 6.979, 19.983], [8.436, 1.744, 21.926], [1.716, 8.741, 23.314], [4.302, 10.492, 22.215], [6.504, 5.916, 13.116], [9.549, 3.494, 22.215], [5.783, 5.036, 19.603], [5.714, 5.239, 21.732], [6.818, 7.232, 16.508], [9.399, 6.866, 15.822], [7.426, 5.565, 18.602], [8.115, 6.99, 23.741], [2.863, 10.492, 23.739], [3.187, 5.242, 21.927], [1.616, 3.398, 19.584], [0.422, 6.994, 23.686], [4.089, 10.251, 16.166], [5.673, 3.492, 23.69], [0.465, 8.74, 21.73], [2.864, 3.492, 23.742], [1.715, 5.242, 23.314], [8.114, 10.491, 23.739], [6.968, 8.741, 23.316], [1.751, 0.029, 19.815], [1.716, 1.74, 23.315], [9.813, 5.21, 17.913], [0.464, 5.242, 21.728], [9.705, 10.416, 19.993], [0.562, 8.871, 19.539], [4.058, 7.17, 16.24], [3.186, 1.743, 21.926], [8.438, 8.741, 21.926], [8.435, 5.243, 21.924], [8.518, 7.031, 17.577], [7.249, 3.457, 16.573], [3.989, 6.363, 13.358], [9.866, 8.837, 17.846], [8.114, 3.493, 23.742], [5.714, 1.734, 21.733], [3.628, 7.03, 18.161], [0.463, 1.733, 21.73], [5.447, 8.722, 16.045], [7.638, 8.412, 18.898], [6.966, 1.74, 23.317], [5.962, 8.97, 19.708], [3.224, 0.036, 18.093], [0.498, 5.102, 19.599], [0.584, 1.675, 19.433], [8.437, 3.638, 18.154], [4.301, 3.493, 22.219], [5.559, 1.794, 19.626], [2.864, 6.991, 23.74], [5.714, 8.74, 21.732], [4.456, 0.0, 20.042], [9.552, 10.493, 22.213], [6.966, 5.242, 23.317], [3.186, 8.742, 21.925], [0.423, 3.494, 23.684], [4.301, 6.994, 22.216], [5.674, 10.493, 23.688], [0.422, 10.492, 23.686], [1.345, 3.944, 16.227], [8.451, 10.311, 18.141], [5.21, 0.664, 13.431], [9.552, 6.992, 22.213], [3.131, 1.342, 12.782], [5.793, 5.297, 15.99], [9.64, 3.539, 20.04], [5.796, 8.322, 13.996], [2.911, 3.461, 17.817], [2.239, 8.573, 18.302], [6.093, 1.615, 15.462], [5.59, 3.656, 14.119], [9.334, 1.706, 18.07], [8.937, 6.172, 13.802], [7.088, 10.156, 16.572], [0.919, 6.157, 16.306], [6.954, 0.295, 19.435], [4.572, 1.712, 17.912], [0.631, 5.267, 14.115], [0.677, 4.202, 11.258], [6.97, 10.044, 12.393], [2.289, 5.205, 12.359]]}, "structure_after_r2SCAN": {"cell_angstrom": [10.5, 10.5, 29.0], "elements": "O O O O Si O O Si O O O Si O O Si O O Si O O O O O O O O O O Si O Si O Si O O Si O Si O O O O Si O Si O O Si O O Si Si Si O O Si O O O O O Si Si O Si Si O Si Si Si O O O O O O O O O O O Hf Hf O Hf Hf O O O O O O O O O O O O O Hf O Hf O Hf O O O Hf O O O O Hf O O O O O Hf O Hf O Hf Hf Hf Hf Hf Hf Hf Hf O O O Hf Hf O O Hf O O O Hf O Hf Pr Ca O O Ca O Pr O O Ca O Ca O O O O Pr Pr", "tags": "101111010100111100110011010010011000100010010101010101110000000101001001112111112221212111222121222222121211122211112212112111112122122222221112111111111111111111", "positions_angstrom": [[1.01, 1.94, 9.879], [8.316, 8.392, 5.436], [3.48, 3.215, 11.43], [1.348, 10.274, 12.243], [0.812, 3.774, 14.563], [9.908, 2.939, 14.432], [6.318, 6.711, 5.258], [4.6, 3.543, 10.329], [1.421, 1.264, 5.512], [6.533, 0.476, 10.35], [6.534, 1.057, 5.936], [5.37, 5.598, 5.949], [4.122, 10.044, 10.267], [4.169, 4.943, 9.552], [9.075, 7.66, 10.808], [1.745, 5.969, 18.155], [9.181, 1.003, 5.578], [1.27, 0.757, 8.808], [7.923, 1.329, 13.601], [9.81, 2.226, 11.878], [0.269, 9.429, 5.712], [5.67, 9.144, 5.744], [8.327, 7.812, 12.209], [3.623, 7.53, 9.089], [2.613, 5.385, 7.552], [5.992, 3.881, 11.124], [7.86, 4.992, 8.114], [8.038, 2.604, 7.294], [5.359, 7.08, 12.717], [3.978, 0.631, 5.712], [2.709, 4.539, 6.168], [9.089, 6.203, 10.066], [3.943, 8.415, 10.418], [3.137, 3.019, 6.466], [5.168, 0.045, 8.01], [8.206, 8.943, 8.336], [1.314, 9.854, 9.609], [0.126, 0.5, 6.095], [1.202, 4.577, 5.576], [2.591, 0.856, 7.882], [2.002, 3.104, 13.685], [9.595, 8.329, 7.758], [6.825, 8.054, 6.019], [5.237, 7.797, 11.222], [2.78, 1.459, 6.381], [4.736, 2.187, 9.438], [8.992, 4.563, 5.774], [6.404, 4.231, 12.649], [10.44, 6.802, 5.784], [8.004, 3.887, 12.891], [10.389, 5.257, 6.257], [1.287, 9.182, 11.103], [3.793, 6.082, 8.393], [0.119, 8.066, 11.072], [9.262, 3.49, 9.644], [8.915, 2.525, 13.206], [3.939, 5.173, 5.28], [8.042, 10.459, 7.771], [7.034, 8.044, 7.648], [0.086, 0.824, 7.707], [4.993, 6.322, 7.35], [9.786, 8.22, 6.142], [7.77, 4.099, 6.764], [8.294, 8.811, 9.926], [9.235, 4.966, 8.983], [5.203, 0.611, 9.512], [6.305, 4.276, 6.106], [5.329, 0.082, 6.387], [10.482, 3.004, 10.597], [7.97, 1.132, 6.659], [10.423, 5.112, 7.891], [2.614, 8.202, 11.31], [1.569, 1.466, 17.382], [4.406, 5.225, 17.554], [5.353, 7.027, 23.263], [9.838, 7.053, 19.603], [4.178, 3.524, 19.695], [6.635, 3.27, 19.017], [4.591, 8.852, 17.694], [4.543, 7.027, 19.576], [8.115, 1.776, 21.5], [1.395, 8.773, 22.889], [3.982, 10.524, 21.79], [6.527, 5.891, 12.825], [9.229, 3.526, 21.79], [5.521, 5.067, 19.192], [5.394, 5.27, 21.307], [6.505, 7.248, 16.198], [9.179, 6.922, 15.51], [7.216, 5.602, 18.323], [7.795, 7.022, 23.315], [2.543, 10.524, 23.314], [2.866, 5.274, 21.501], [1.302, 3.426, 19.237], [0.102, 7.026, 23.261], [3.751, 10.261, 15.752], [5.353, 3.523, 23.264], [0.145, 8.772, 21.304], [2.543, 3.523, 23.317], [1.395, 5.273, 22.889], [7.794, 10.523, 23.313], [6.647, 8.772, 22.89], [1.44, 0.056, 19.394], [1.396, 1.771, 22.889], [9.566, 5.221, 17.496], [0.144, 5.274, 21.303], [9.407, 10.441, 19.583], [0.27, 8.894, 19.117], [3.755, 7.243, 15.845], [2.866, 1.775, 21.5], [8.117, 8.773, 21.5], [8.115, 5.275, 21.499], [8.224, 7.059, 17.222], [6.981, 3.578, 16.21], [4.065, 6.302, 13.176], [9.594, 8.888, 17.436], [7.794, 3.525, 23.317], [5.393, 1.766, 21.307], [3.381, 7.086, 17.778], [0.143, 1.765, 21.305], [5.173, 8.782, 15.652], [7.371, 8.469, 18.521], [6.646, 1.772, 22.891], [5.683, 9.02, 19.3], [2.932, 0.062, 17.666], [0.204, 5.139, 19.192], [0.291, 1.712, 19.017], [8.175, 3.688, 17.763], [3.98, 3.525, 21.793], [5.281, 1.822, 19.21], [2.543, 7.023, 23.314], [5.394, 8.771, 21.307], [4.151, 0.044, 19.616], [9.232, 10.524, 21.788], [6.646, 5.273, 22.891], [2.866, 8.774, 21.5], [0.103, 3.526, 23.259], [3.981, 7.026, 21.79], [5.353, 10.525, 23.263], [0.102, 10.524, 23.261], [1.3, 4.125, 16.031], [8.185, 10.346, 17.754], [5.137, 0.601, 13.303], [9.232, 7.024, 21.788], [3.028, 1.247, 12.709], [5.39, 5.394, 15.48], [9.33, 3.568, 19.635], [5.756, 8.316, 13.691], [2.748, 3.517, 17.6], [1.951, 8.616, 17.862], [5.889, 1.687, 15.238], [5.471, 3.656, 13.81], [9.052, 1.738, 17.658], [8.854, 6.104, 13.552], [6.805, 10.186, 16.198], [0.726, 6.329, 16.007], [6.668, 0.336, 19.024], [4.365, 1.731, 17.455], [0.557, 5.273, 13.867], [0.738, 4.356, 10.92], [6.99, 10.04, 12.328], [2.325, 5.096, 12.268]]}, "notes_on_the_results": {"known_limit": "Where our DFT code holds a lanthanide's 4f shell in the core, it uses pslibrary's PAW files with an added f projector. That projector was set by agreement with VASP, so a repeat in VASP isn't wholly independent. "}, "run_times": ["melt and quench of 2 cells with the learned potential PET-MAD, 64 runs (162 atoms): 2,072 to 5,404 s each on 4 vCPUs (AMD EPYC, Intel Xeon).", "r²SCAN relaxation in our DFT code, 126 runs (162 atoms): 146 to 1,388 s each on 16 vCPUs (AMD EPYC, Intel Xeon).", "HSE06 single point in our DFT code, 4 runs (162 atoms): 453 to 1,267 s each on 16 vCPUs (AMD EPYC, Intel Xeon)."]}